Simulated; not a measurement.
{"formula": "ZnMn3N2", "space_group": "P6_3/mmc", "property": "orbital make-up of the electronic states", "method": {"name": "r²SCAN, with Löwdin's projections of the states", "program": "our DFT code", "known_error": "In our tests on 61 crystals, our DFT code and VASP agreed within 0.05 eV on a centre and 1 point on a share nine times in ten, but another choice of orbitals often changes a share by 10 to 60% of itself, and typically moves a centre by 0.1 eV, or by 0.3 for an early metal's d and 0.7 for a metal's p."}, "notes": ["Our DFT code projects the states on free atoms' orbitals, made orthogonal by Löwdin's method, and our own script averages over energy, so counts and shares are approximate.", "A shell's centre is the mean energy of the middle 80% of its filled states, over all its element's atoms, and its marks are the means around their 10% and 90% points. Its count includes its share of the bonds, so a formally empty shell has one too.", "What a shell has below the lowest energy that is counted, as in the 2s bands of N, O and F, is left out, so its count can be short.", "In our tests against measurement (in arXiv:1505.05245 and arXiv:2007.11150), r²SCAN put the d states of Zn and Cd 1.6 to 3.2 eV too high.", "Energies are from the Fermi level, and states are counted down to −12 eV, or −17 for Zn 3d. A shell may have gaps between its marks, so its centre is a mean and needn't be a level. Weight in a distant band can pull a mark far out, and the centre too.", "Densities of states are of both spins, and are converged to about 5%, except beside narrow peaks and in dips. Those at the Fermi level are averaged over about 0.1 eV, so beside a steep edge they take in its tail.", "The rest of the states lies in shells that aren't named, such as most elements' outer s, or in no orbital, as between the atoms. Most metals' empty p shells aren't projected on, so their neighbours' counts and shares take in part of that weight.", "The remaining notes are on the crystal's structure and ground state.", "r²SCAN can give a metal moments that are too large, or that the real one lacks, and can choose the wrong order.", "r²SCAN's large moments on Mn made several metals' volumes over 5% too large in our tests."], "caution": "The crystal's structure or ground state is in some doubt; see the notes after the results.", "values": {"filled_shells": {"Zn 3d": {"electrons_per_atom": 10.0, "centre_eV": -7.49, "lower_mark_eV": -7.8, "upper_mark_eV": -7.1}, "Mn 3d": {"electrons_per_atom": 5.4, "centre_eV": -3.48, "lower_mark_eV": -6.4, "upper_mark_eV": -1.3}, "N 2p": {"electrons_per_atom": 4.4, "centre_eV": -5.5, "lower_mark_eV": -7.6, "upper_mark_eV": -2.0}}, "states_at_the_fermi_level_per_eV_per_atom": 0.31, "mean_states_per_eV_per_atom_in_ranges_from_the_fermi_level": {"−1.5 to 0 eV": 0.33, "−0.3 to 0 eV": 0.35, "0 to 0.3 eV": 0.39, "0 to 1.5 eV": 0.48}, "shares_at_the_fermi_level_percent": {"Mn 3d": 62, "N 2p": 16, "the rest": 21}, "states_at_the_fermi_level_per_eV_per_atom_of_its_element": {"Zn 3d": 0.008, "Mn 3d": 0.39, "N 2p": 0.15}}, "structure": {"cell": {"a": 2.913, "c": 17.974}, "sites": [["Zn", "2b", 0, 0, 0.25], ["Mn", "2a", 0, 0, 0], ["Mn", "4f", "1/3", "2/3", 0.1314], ["N", "4f", "1/3", "2/3", 0.5679]], "relaxed_in": "r²SCAN", "starting_structure": "a calculated one from the Open Quantum Materials Database"}, "ground_state": {"method": "r²SCAN", "program": "our DFT code", "energy_above_hull_meV_per_atom": 38, "magnetic_order": "antiferromagnetic"}, "notes_on_the_results": {"notes": ["Within 1.5 eV of the Fermi level the density of states, per eV and atom and averaged over about 0.1 eV, is highest (0.82) at the upper end of that range. Within 1.5 eV of the Fermi level it is lowest (0.25) at −0.95 eV.", "The remaining notes are on the crystal's structure and ground state.", "In its magnetic order, a distortion strains the crystal by up to 1.5% and shifts atoms by up to 0.08 Å, which is averaged out in the structure that is given."]}, "run_times": {"this_property": ["Our DFT code, r²SCAN single point with density of states (24 atoms, 252 k-points, 1,144-point k-mesh for the density of states, spin-polarised): 94 s on 16 vCPUs (AMD EPYC)."]}}